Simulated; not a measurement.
{"material": "amorphous SiO₂/largely crystalline HfO₂ with an oxide layer of 75% Sn and 25% Lu", "family": "dipole layers between amorphous silica and largely crystalline hafnia", "design": {"dopant": "Lu", "codopant": "Sn", "share": 75}, "added_cations_1e14_per_cm2": {"Lu": 1.81, "Sn": 5.44}, "method": "Learned potentials made this structure. NEP89 quenched the two films, and PET-MAD relaxed them, and then, with every mass set to 25 u, melted the middle of the stack at 5000 K, held it at 3200 K for 4.5 ps, cooled it to 1400 K in 9 ps and then to 100 K, and relaxed it. r²SCAN at 500 eV (PAW, Γ point, dipole correction) then relaxed it for up to 12 steps, towards 0.12 eV/Å. Atoms tagged 0 stayed where the potentials put them, and those tagged 2 moved as one body. The undoped stacks' and crystalline oxides' values were calculated beforehand in the DFT code, with the same PAW files. A threshold shift is the vacuum step of a blank, which is the same stack with a layer of HfO₂, less this stack's.", "check_against_measurements": "This method missed its check: for six elements, differences between mean shifts were 0.32 V off, where 0.25 was allowed and predicting no change gives 0.44. That supports a large change's direction, and not its size. The other quantities are unchecked. No measured shift was compared for Lu. No measured shift was compared for Sn.", "limits": "There is no silicon channel, gate metal or fixed charge, and the layer was put at the interface by hand. The potentials have no explicit long-range electrostatics. PET-MAD's energies favour large dipoles more than r²SCAN's do, so it probably exaggerates differences between layers. The slab's free faces can set its gap. The melt's height is fixed by an assumed volume for each oxide, which the added thickness mostly repeats.", "note": "This is one small glass. Its step scatters from glass to glass by 0.6 to 1.2 V, depending on the layer, so only the mean of many is a prediction. A state's shares are as the DFT code divides it among the atoms, and another division would give other shares.", "zero_of_the_shifts": "The blank only adds HfO₂ to HfO₂, which should shift nothing, yet its vacuum step lies 0.26 ± 0.05 V from that of the stack with no layer, for an unknown cause. So the zero of these shifts is unsure by about that much, and those from the blank were mostly more negative than the measured ones. This layer's mean shift is negative from the blank and positive from the stack with no layer, so the calculation doesn't show which way it moves a threshold.", "threshold_shift_of_all_cells_V": {"mean": -0.09, "standard_error": 0.071, "cells": 122, "mean_from_the_stack_with_no_layer": 0.162}, "r2SCAN": {"vacuum_step_hafnia_less_silica_eV": -0.805, "slab_gap_eV": 1.905, "highest_filled_state_shares": {"O": 0.95, "Si": 0.0, "Hf": 0.05, "Sn": 0.0, "Lu": 0.0}, "lowest_empty_state_shares": {"O": 0.56, "Si": 0.01, "Hf": 0.02, "Sn": 0.39, "Lu": 0.01}, "threshold_shift_V": -0.222, "largest_force_left_eV_per_angstrom": 0.065, "dopants": {"Lu": {"effective_coordination_number": 5.45, "oxygen_bond_angstrom": 2.234, "share_of_its_oxygens_on_Si": 0.23, "share_of_its_oxygens_on_Hf": 0.85}, "Sn": {"effective_coordination_number": 4.54, "oxygen_bond_angstrom": 2.007, "share_of_its_oxygens_on_Si": 0.4, "share_of_its_oxygens_on_Hf": 0.4}}, "Si_O_Si_bridges": 41, "oxygens_on_one_Si": 14, "O_O_bonds": 0}, "structure_from_the_learned_potentials": {"cell_angstrom": [10.5, 10.5, 29.0], "elements": "O Si O Si O O O O O O Si O Si O O O O Si O Si O O O Si O O Si O O O O Si Si Si O O Si O Si O O O O O O O Si Si Si O Si O Si Si O Si O O O O Si O Si Si O O O O O O Si O O Hf O O O O O O O Hf O O Hf O O Hf Hf Hf Hf O O O O O Hf O O O O O Hf O Hf Hf Hf O Hf O Hf Hf O O O Hf O Hf Hf O O O O Hf O O O O O O Hf O O Hf O O Hf O O Hf Hf O O O Sn Sn O Lu O O O Sn O O Sn O O O Lu O O Sn O Sn O O O", "tags": "10001100010110110101101110011001111100011100111000100111100001000000010011211212221112221112221121211221212112211211211221221222211222112112221111111111111111111111111", "positions_angstrom": [[1.13, 3.378, 10.051], [8.499, 0.38, 6.275], [6.005, 5.307, 7.867], [9.253, 5.872, 6.81], [4.268, 2.699, 16.84], [7.186, 3.637, 9.424], [2.183, 1.842, 8.056], [8.112, 10.235, 7.718], [0.698, 2.908, 6.136], [6.71, 9.099, 9.439], [9.8, 2.844, 6.983], [2.102, 5.806, 10.301], [0.963, 2.0, 9.182], [5.594, 0.103, 7.249], [3.854, 4.144, 12.147], [8.799, 2.19, 10.917], [1.512, 9.627, 7.724], [6.184, 6.678, 11.364], [10.091, 1.973, 8.319], [8.802, 6.518, 9.662], [4.558, 3.618, 9.802], [7.318, 10.379, 5.263], [6.686, 1.105, 9.512], [4.632, 3.014, 11.332], [6.811, 8.144, 11.77], [7.854, 5.862, 5.978], [1.434, 7.113, 5.961], [8.565, 10.205, 11.201], [2.79, 8.269, 9.688], [1.994, 0.681, 5.695], [9.397, 4.352, 7.349], [7.764, 8.894, 10.69], [9.709, 0.862, 11.184], [8.263, 9.572, 19.011], [6.062, 5.786, 12.694], [4.666, 6.775, 10.716], [5.011, 2.874, 6.06], [5.503, 6.865, 5.76], [4.252, 7.87, 5.768], [7.284, 6.142, 10.227], [2.556, 7.51, 12.235], [0.541, 0.808, 10.228], [9.069, 6.907, 8.074], [4.816, 9.271, 5.052], [9.053, 7.951, 10.367], [0.704, 1.439, 15.146], [5.61, 2.775, 15.917], [2.5, 8.381, 8.116], [2.096, 2.129, 6.451], [8.59, 2.023, 6.253], [3.058, 7.052, 10.742], [5.71, 4.23, 5.479], [5.738, 3.947, 8.744], [0.828, 4.856, 10.676], [9.926, 5.431, 10.075], [7.279, 2.345, 10.38], [0.834, 0.481, 17.406], [1.685, 7.072, 7.58], [0.053, 6.23, 5.842], [9.991, 10.393, 5.969], [1.025, 9.971, 6.194], [7.126, 3.284, 18.943], [6.66, 10.376, 8.431], [6.28, 5.552, 6.266], [3.852, 8.416, 7.235], [5.303, 1.534, 5.178], [3.381, 3.003, 6.026], [5.571, 2.79, 7.605], [1.128, 8.597, 5.366], [2.529, 5.254, 14.292], [5.718, 0.02, 5.626], [2.946, 6.941, 5.275], [7.926, 8.17, 15.422], [4.898, 9.402, 18.505], [6.458, 9.236, 22.128], [9.85, 2.92, 18.263], [9.504, 8.554, 19.264], [6.456, 3.989, 22.13], [3.311, 0.853, 14.952], [8.209, 3.663, 23.94], [8.208, 8.914, 23.941], [4.706, 5.103, 22.423], [2.186, 2.537, 18.668], [1.495, 10.456, 20.19], [9.692, 1.403, 16.836], [9.957, 9.237, 22.125], [1.215, 1.221, 23.888], [8.207, 10.352, 22.415], [1.171, 4.196, 18.342], [3.064, 1.256, 19.879], [8.35, 4.178, 17.556], [9.96, 1.262, 21.934], [4.709, 1.221, 23.887], [2.954, 3.99, 22.13], [1.511, 3.471, 16.395], [8.101, 6.024, 16.644], [4.708, 10.351, 22.416], [2.922, 5.271, 18.316], [1.205, 3.661, 23.948], [3.14, 8.195, 18.203], [6.026, 0.549, 18.213], [6.457, 6.513, 21.938], [2.957, 7.767, 23.52], [8.206, 5.811, 20.102], [2.957, 2.514, 23.515], [1.434, 9.26, 18.486], [9.958, 2.516, 23.516], [10.132, 5.634, 17.944], [9.687, 7.192, 16.034], [1.203, 8.914, 23.942], [1.207, 5.101, 22.423], [10.073, 6.645, 19.811], [0.279, 8.308, 14.162], [2.96, 1.267, 21.928], [7.988, 0.112, 20.231], [3.104, 6.738, 19.721], [4.703, 3.661, 23.944], [6.369, 6.777, 19.885], [2.465, 1.609, 16.605], [9.96, 3.986, 22.129], [8.2, 1.224, 23.885], [1.042, 5.152, 20.218], [1.213, 6.473, 23.892], [1.206, 10.353, 22.415], [8.876, 0.256, 15.142], [2.962, 6.517, 21.936], [2.956, 9.241, 22.133], [9.957, 6.513, 21.938], [8.209, 6.473, 23.893], [8.532, 10.448, 17.658], [6.403, 1.593, 19.79], [6.456, 1.263, 21.929], [4.708, 8.91, 23.941], [6.458, 7.765, 23.52], [5.09, 3.14, 14.37], [1.324, 7.709, 19.884], [9.958, 7.769, 23.517], [4.792, 5.402, 20.292], [4.738, 7.964, 20.045], [6.455, 2.516, 23.513], [8.209, 5.103, 22.42], [4.708, 6.47, 23.897], [0.429, 8.274, 17.003], [6.473, 3.943, 16.577], [7.0, 10.008, 15.437], [0.059, 10.287, 14.191], [4.714, 0.043, 20.307], [4.865, 4.185, 18.41], [10.442, 5.829, 14.782], [4.65, 2.608, 19.867], [0.636, 4.896, 12.319], [4.486, 5.073, 13.747], [6.241, 2.677, 11.612], [6.965, 8.551, 18.905], [1.302, 6.542, 13.423], [6.026, 10.163, 13.683], [3.99, 1.583, 11.857], [5.656, 8.885, 16.536], [0.419, 3.697, 14.637], [9.153, 3.231, 15.865], [3.236, 0.184, 18.053], [4.74, 1.125, 13.643], [10.369, 0.94, 12.653], [6.358, 6.968, 16.269], [4.916, 6.146, 15.309], [6.35, 1.39, 15.643], [5.826, 6.174, 18.051]]}, "structure_after_r2SCAN": {"cell_angstrom": [10.5, 10.5, 29.0], "elements": "O Si O Si O O O O O O Si O Si O O O O Si O Si O O O Si O O Si O O O O Si Si Si O O Si O Si O O O O O O O Si Si Si O Si O Si Si O Si O O O O Si O Si Si O O O O O O Si O O Hf O O O O O O O Hf O O Hf O O Hf Hf Hf Hf O O O O O Hf O O O O O Hf O Hf Hf Hf O Hf O Hf Hf O O O Hf O Hf Hf O O O O Hf O O O O O O Hf O O Hf O O Hf O O Hf Hf O O O Sn Sn O Lu O O O Sn O O Sn O O O Lu O O Sn O Sn O O O", "tags": "10001100010110110101101110011001111100011100111000100111100001000000010011211212221112221112221121211221212112211211211221221222211222112112221111111111111111111111111", "positions_angstrom": [[1.172, 3.413, 10.044], [8.499, 0.38, 6.275], [6.005, 5.307, 7.867], [9.253, 5.872, 6.81], [4.633, 2.873, 16.849], [7.2, 3.644, 9.396], [2.183, 1.842, 8.056], [8.112, 10.235, 7.718], [0.698, 2.908, 6.136], [6.742, 9.11, 9.449], [9.8, 2.844, 6.983], [2.28, 5.801, 10.272], [0.974, 2.03, 9.182], [5.594, 0.103, 7.249], [4.013, 4.207, 12.226], [8.859, 2.215, 10.874], [1.512, 9.627, 7.724], [6.326, 6.702, 11.333], [10.091, 1.973, 8.319], [8.922, 6.566, 9.673], [4.602, 3.619, 9.846], [7.318, 10.379, 5.263], [6.708, 1.116, 9.506], [4.727, 3.055, 11.39], [6.922, 8.167, 11.767], [7.854, 5.862, 5.978], [1.434, 7.113, 5.961], [8.614, 10.252, 11.195], [2.864, 8.278, 9.67], [1.994, 0.681, 5.695], [9.397, 4.352, 7.349], [7.838, 8.938, 10.675], [9.766, 0.896, 11.192], [8.658, 9.754, 19.022], [6.253, 5.783, 12.637], [4.821, 6.794, 10.66], [5.011, 2.874, 6.06], [5.503, 6.865, 5.76], [4.252, 7.87, 5.768], [7.429, 6.154, 10.226], [2.764, 7.553, 12.192], [0.594, 0.837, 10.228], [9.069, 6.907, 8.074], [4.816, 9.271, 5.052], [9.143, 8.024, 10.331], [1.035, 1.573, 15.114], [5.969, 2.936, 15.919], [2.5, 8.381, 8.116], [2.096, 2.129, 6.451], [8.59, 2.023, 6.253], [3.218, 7.065, 10.702], [5.71, 4.23, 5.479], [5.738, 3.947, 8.744], [0.978, 4.908, 10.682], [10.094, 5.535, 10.095], [7.332, 2.357, 10.355], [1.212, 0.694, 17.431], [1.685, 7.072, 7.58], [0.053, 6.23, 5.842], [9.991, 10.393, 5.969], [1.025, 9.971, 6.194], [7.511, 3.458, 18.939], [6.66, 10.376, 8.431], [6.28, 5.552, 6.266], [3.852, 8.416, 7.235], [5.303, 1.534, 5.178], [3.381, 3.003, 6.026], [5.571, 2.79, 7.605], [1.128, 8.597, 5.366], [2.807, 5.432, 14.322], [5.718, 0.02, 5.626], [2.946, 6.941, 5.275], [8.278, 8.319, 15.434], [5.279, 9.587, 18.519], [6.867, 9.443, 22.13], [10.235, 3.129, 18.257], [9.915, 8.748, 19.251], [6.864, 4.196, 22.131], [3.664, 0.969, 14.996], [8.617, 3.87, 23.942], [8.617, 9.121, 23.943], [5.115, 5.31, 22.425], [2.578, 2.748, 18.684], [1.899, 10.648, 20.191], [10.064, 1.58, 16.87], [10.365, 9.444, 22.127], [1.623, 1.428, 23.89], [8.615, 10.559, 22.417], [1.562, 4.392, 18.322], [3.462, 1.454, 19.888], [8.714, 4.358, 17.568], [10.369, 1.469, 21.936], [5.117, 1.428, 23.889], [3.363, 4.197, 22.132], [1.853, 3.613, 16.376], [8.446, 6.217, 16.717], [5.117, 10.558, 22.418], [3.306, 5.466, 18.309], [1.614, 3.868, 23.95], [3.521, 8.39, 18.211], [6.412, 0.736, 18.21], [6.866, 6.72, 21.94], [3.365, 7.974, 23.521], [8.606, 6.0, 20.084], [3.365, 2.721, 23.517], [1.811, 9.455, 18.5], [10.366, 2.723, 23.518], [10.544, 5.87, 17.903], [10.058, 7.349, 16.098], [1.611, 9.121, 23.944], [1.616, 5.308, 22.424], [10.473, 6.83, 19.822], [0.583, 8.458, 14.138], [3.368, 1.474, 21.93], [8.393, 0.296, 20.234], [3.502, 6.937, 19.719], [5.112, 3.868, 23.945], [6.765, 6.959, 19.889], [2.842, 1.777, 16.623], [10.369, 4.193, 22.131], [8.609, 1.431, 23.887], [1.421, 5.338, 20.201], [1.622, 6.68, 23.894], [1.614, 10.56, 22.416], [9.205, 0.417, 15.182], [3.37, 6.724, 21.937], [3.364, 9.448, 22.135], [10.365, 6.72, 21.94], [8.618, 6.68, 23.895], [8.902, 10.634, 17.67], [6.793, 1.771, 19.796], [6.864, 1.47, 21.931], [5.117, 9.117, 23.943], [6.867, 7.972, 23.522], [5.411, 3.282, 14.382], [1.715, 7.896, 19.88], [10.366, 7.976, 23.519], [5.19, 5.599, 20.292], [5.137, 8.155, 20.05], [6.864, 2.722, 23.515], [8.618, 5.31, 22.422], [5.116, 6.677, 23.899], [0.805, 8.52, 16.957], [6.841, 4.106, 16.563], [7.348, 10.157, 15.471], [0.35, 10.423, 14.205], [5.117, 0.243, 20.306], [5.23, 4.366, 18.415], [10.737, 5.973, 14.818], [5.049, 2.798, 19.868], [0.85, 4.992, 12.331], [4.739, 5.176, 13.785], [6.345, 2.705, 11.623], [7.367, 8.73, 18.923], [1.544, 6.655, 13.43], [6.364, 10.278, 13.708], [4.13, 1.631, 11.968], [6.012, 9.036, 16.56], [0.718, 3.822, 14.633], [9.49, 3.392, 15.877], [3.623, 0.382, 18.065], [5.078, 1.238, 13.684], [10.432, 0.994, 12.65], [6.708, 7.119, 16.267], [5.281, 6.314, 15.271], [6.687, 1.544, 15.619], [6.172, 6.362, 18.053]]}, "run_times": ["melt and quench of 2 cells with the learned potential PET-MAD, 64 runs (167 atoms): 2,305 to 6,877 s each on 4 vCPUs (AMD EPYC, Intel Xeon).", "r²SCAN relaxation, 128 runs (167 atoms): 154 to 1,148 s each on 16 vCPUs (AMD EPYC, Intel Xeon).", "HSE06 single point, 4 runs (167 atoms): 559 to 958 s each on 16 vCPUs (AMD EPYC, Intel Xeon)."]}